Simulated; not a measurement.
{"formula": "CuTiF6", "space_group": "P-1", "property": "relaxed structure and formation energy", "method": {"name": "r²SCAN", "program": "dft", "known_error": "On oxides and halides in our tests, it missed measured formation enthalpies by 0.07 eV per atom and volumes by 1% on average. Its competing phases and elements may have used any of our builds. Put on one zero, their energies agreed within 0.13 meV per atom in nine of ten, but about one magnetic run in fifty ended in another state."}, "notes": ["A learned potential took the relaxation's first steps, and DFT finished it. No distortion of lower symmetry was looked for, except any that an order of spins or orbitals brings, so the crystal may be unstable against one.", "The hull is built from a list of measured and predicted phases of these elements, in the same method. Most of those were relaxed by a learned potential and then loosely by DFT, which in a few left the potential's cell as it was.", "In our tests the cohesive energies of 22 transition metals missed by 0.4 eV per atom on average, and a compound carries its elements' errors in proportion.", "A label such as F1 counts that element's sites, in the structure's order.", "The formation energy is relative to fcc Cu, ω-Ti (lower in r²SCAN than its usual form) and F₂ molecules.", "The relaxed crystal is itself among the listed phases, one from the Materials Project.", "Its gap is called direct or indirect in the zone of the magnetic cell, which is twice as large as the crystal's primitive cell and folds its bands.", "r²SCAN can choose the wrong magnetic order, or give one to a crystal that really has none."], "caution": "Some of these results are doubtful; see the notes after them.", "values": {"formation_energy_eV_per_atom": -2.975, "energy_above_hull_meV_per_atom": 0, "cohesive_energy_eV_per_atom": 4.71, "band_gap_eV": 1.17, "gap_is_direct": true, "least_direct_gap_eV": 1.17, "density_g_per_cm3": 3.7, "volume_Å3_per_atom": 12.64, "magnetic_order": "antiferromagnetic", "kind_of_order_is_decided_in_this_method": true, "net_moment_μB_per_formula_unit": 0.0, "dimensions_of_bonding": 3, "is_polar": false, "nearest_neighbours_Å": {"Ti–F": 1.83, "Cu–F": 1.92}, "neighbours": {"Cu": "6 F (4 at 1.92 and 2 at 2.21 Å) [CuF₆ octahedron, uneven bonds]", "Ti": "6 F (2 at 1.83, 2 at 1.89 and 2 at 1.90 Å) [TiF₆ octahedron]", "F1": "1 Ti at 1.89 Å and 1 Cu at 1.92 Å (Ti–F–Cu 146°)", "F2": "1 Ti at 1.90 Å and 1 Cu at 1.92 Å (Ti–F–Cu 144°)", "F3": "1 Ti at 1.83 Å and 1 Cu at 2.21 Å (Ti–F–Cu 144°)"}, "shortest_distances_of_other_pairs_Å": {"Cu–Ti": 3.63}, "lowest_mixture_of_other_formulas": [{"formula": "TiF4", "space_group": "Pnma", "share_of_atoms": 0.625, "formation_energy_eV_per_atom": -3.623, "structure_is_from": "the Materials Project"}, {"formula": "CuF2", "space_group": "P2_1/c", "share_of_atoms": 0.375, "formation_energy_eV_per_atom": -1.833, "structure_is_from": "the Materials Project"}], "energy_above_that_mixture_meV_per_atom": -24}, "structure": {"cell": {"a": 4.99, "b": 5.098, "c": 5.292, "alpha": 62.46, "beta": 89.75, "gamma": 61.79}, "sites": [["Cu", "1a", 0, 0, 0], ["Ti", "1f", 0.5, 0, 0.5], ["F", "2i", 0.1445, 0.1122, 0.2495], ["F", "2i", 0.2476, 0.1194, 0.7429], ["F", "2i", 0.3985, 0.4529, 0.2724]], "relaxed_in": "r²SCAN", "before_relaxation": {"source": "a calculated one from the Materials Project", "space_group": "P-1", "cell": {"a": 4.963, "b": 5.061, "c": 5.288, "alpha": 62.54, "beta": 89.78, "gamma": 61.64}, "sites": [["Cu", "1a", 0, 0, 0], ["Ti", "1f", 0.5, 0, 0.5], ["F", "2i", 0.1382, 0.1173, 0.2506], ["F", "2i", 0.2491, 0.1237, 0.7442], ["F", "2i", 0.4012, 0.4567, 0.2707]]}}, "notes_on_the_results": {"notes": ["Through its 6 F, Cu shares corners with 6 Ti. Through its 6 F, Ti shares corners with 6 Cu.", "Learned potentials relaxed some other structures of this formula and put them higher, and DFT didn't calculate them, so one may still be lower. The nearest is in space group R-3, and is estimated to lie about 15 meV per atom higher.", "Without a U, the gap in r²SCAN of a compound with moments on an open d shell can be several times too narrow."]}, "run_times": {"relaxation_and_ground_state": ["r²SCAN single point, 3 runs (8 atoms): from 9 s (210 k-points, light settings) to 13 s (180 k-points, spin-polarised, light settings) on 4 vCPUs (AMD EPYC), summing to 35 s.", "r²SCAN single point, 15 runs (spin-polarised): from 6 s (8 atoms, 216 k-points, light settings) to 25 s (16 atoms, 196 k-points) on 16 vCPUs (AMD EPYC), summing to 2.7 min.", "r²SCAN relaxation (8 atoms, 210 k-points, spin-polarised, 10 steps): 19 s on 16 vCPUs (AMD EPYC).", "r²SCAN single point with band energies, 3 runs (16 atoms, 196 k-points, spin-polarised): from 25 s (bands at 59 k-points) to 35 s (bands at 178 k-points) on 16 vCPUs (AMD EPYC), summing to 86 s.", "Together these used 73 vCPU-minutes."]}}